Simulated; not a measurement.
{"formula": "Zr3Cu4Zn2", "space_group": "P-3m1", "property": "relaxed structure and formation energy", "method": {"name": "r²SCAN", "program": "dft", "known_error": "On alloys and other crystals with few anions or none in our tests, it missed measured formation enthalpies by 0.05 eV per atom and volumes by 1.5% on average. Its competing phases and elements may have used any of our builds. Put on one zero, their energies agreed within 0.13 meV per atom in nine of ten, but about one magnetic run in fifty ended in another state."}, "notes": ["A learned potential took the relaxation's first steps, and DFT finished it. No distortion of lower symmetry was looked for, except any that an order of spins or orbitals brings, so the crystal may be unstable against one.", "The hull is built from a list of measured and predicted phases of these elements, in the same method. Most of those were relaxed by a learned potential and then loosely by DFT, which in a few left the potential's cell as it was.", "In our tests the cohesive energies of 22 transition metals missed by 0.4 eV per atom on average, and a compound carries its elements' errors in proportion.", "The states at the Fermi level are averaged over about 0.1 eV.", "A label such as Zr1 counts that element's sites, in the structure's order.", "The formation energy is relative to ω-Zr (lower in r²SCAN than its usual form), fcc Cu and hcp Zn."], "values": {"formation_energy_eV_per_atom": -0.167, "energy_above_hull_meV_per_atom": 84, "cohesive_energy_eV_per_atom": 4.12, "band_gap_eV": 0.0, "states_at_fermi_level_per_eV_per_atom": 0.44, "unenhanced_sommerfeld_coefficient_mJ_per_K2_per_mol_of_atoms": 1.04, "density_g_per_cm3": 7.74, "volume_Å3_per_atom": 15.71, "magnetic_order": "none", "dimensions_of_bonding": 3, "is_polar": false, "nearest_neighbours_Å": {"Cu–Zn": 2.48, "Cu–Cu": 2.53, "Zr–Cu": 2.62}, "neighbours": {"Zr1": "8 Cu (6 at 2.65 and 2 at 2.82 Å) and 6 Zn at 3.19 Å", "Zr2": "7 Cu (3 at 2.62, 1 at 2.66 and 3 at 3.32 Å), 4 Zn (3 at 2.93 and 1 at 3.03 Å) and 3 Zr at 3.06 Å", "Cu1": "1 Cu at 2.53 Å, 7 Zr (3 at 2.62, 1 at 2.82 and 3 at 3.32 Å) and 3 Zn at 2.75 Å", "Cu2": "4 Zn (1 at 2.48 and 3 at 2.87 Å), 4 Zr (3 at 2.65 and 1 at 2.66 Å) and 3 Cu at 2.85 Å", "Zn": "7 Cu (1 at 2.48, 3 at 2.75 and 3 at 2.87 Å) and 7 Zr (3 at 2.93, 1 at 3.03 and 3 at 3.19 Å)"}, "lowest_mixture_of_other_formulas": [{"formula": "Zr3Cu2Zn4", "space_group": "P-6", "share_of_atoms": 0.5, "formation_energy_eV_per_atom": -0.321, "structure_is_from": "our own calculations"}, {"formula": "Zr3Cu8", "space_group": "Pnma", "share_of_atoms": 0.282, "formation_energy_eV_per_atom": -0.181, "structure_is_from": "the Materials Project"}, {"formula": "Zr7Cu10", "space_group": "Cmce", "share_of_atoms": 0.218, "formation_energy_eV_per_atom": -0.183, "structure_is_from": "the Materials Project"}], "energy_above_that_mixture_meV_per_atom": 84}, "structure": {"cell": {"a": 4.471, "c": 8.165}, "sites": [["Zr", "1a", 0, 0, 0], ["Zr", "2d", "1/3", "2/3", 0.3995], ["Cu", "2c", 0, 0, 0.345], ["Cu", "2d", "1/3", "2/3", 0.0743], ["Zn", "2d", "1/3", "2/3", 0.7711]], "relaxed_in": "r²SCAN", "before_relaxation": {"source": "a calculated one from the Alexandria database", "space_group": "P-3m1", "cell": {"a": 4.522, "c": 8.231}, "sites": [["Zr", "1a", 0, 0, 0], ["Zr", "2d", "1/3", "2/3", 0.4011], ["Cu", "2c", 0, 0, 0.3449], ["Cu", "2d", "1/3", "2/3", 0.0746], ["Zn", "2d", "1/3", "2/3", 0.7698]]}}, "notes_on_the_results": {"notes": ["Another structure of this formula, one from Alexandria in space group Cccm, lies 46 meV per atom below the crystal. That structure has a formation energy of −0.214 eV per atom and 15.5 Å³ per atom, and is listed with 18 atoms in its primitive cell. On its own mesh of k-points, that structure's gap is zero in r²SCAN.", "No lower state came from starting with parallel or opposed spins."]}, "run_times": {"relaxation_and_ground_state": ["The learned potential PET-MAD, first guess at the structure, which DFT may not use (9 atoms): 13 s on 4 vCPUs (Intel Xeon).", "r²SCAN single point, 7 runs (9 atoms): from 10 s (288 k-points, spin-polarised, light settings) to 24 s (726 k-points) on 4 vCPUs, summing to 1.8 min.", "r²SCAN single point, 4 runs (18 atoms, 144 k-points, spin-polarised, light settings): 6 to 41 s each on 16 vCPUs, summing to 98 s.", "r²SCAN relaxation (9 atoms, 320 k-points, 6 steps): 14 s on 16 vCPUs (Intel Xeon).", "r²SCAN single point with band energies (9 atoms, 375 k-points, bands at 208 k-points): 13 s on 16 vCPUs (Intel Xeon).", "Together these used 41 vCPU-minutes."]}}